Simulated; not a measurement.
{"series": "Reduction of M(III) with 1 × ammonia, at a net charge of +3, to M(II), with no proton", "what_changes": "the element M", "about": "These values are gathered from the members' own records, and the series may have further members that aren't given here. A pair of members is compared in the methods that have both. The methods disagree on it if two put it in opposite orders, each by more than any stated margin, and it's otherwise too close to tell if one is within that margin. Signs are counted likewise. A percentage is null where the mean size is within the margin. Agreement between methods doesn't show that they're right.", "quantities": [{"quantity": "standard potential against the hydrogen electrode, in V, with 12 outer waters", "methods_and_checks": ["Single points in def2-TZVPD and SMD water, with any CCSD(T) in a local approximation (DLPNO) and near its basis limit, on B3LYP-D4's structures and vibrations of the lowest forms that a learned potential proposed, at 25 °C. Any CCSD(T) has ωB97M-V's outer waters. All methods share their arrangements, which scatter by about 6 kJ/mol a solute, so small differences between members may be chance. Against 76 potentials that were measured, or follow from measured constants, ωB97M-V's values with 12 outer waters were 0.20 V off on average (34% of their mean size), with a mean error of +0.12. The other methods' average misses were: PBE0-D3(BJ) 0.19, r²SCAN-D4 0.31, CCSD(T) 0.08 (on 12). Between like-charged cases that differ only in the ion or the ligand, the 104 changes were off by 35% of their measured mean size, and 96% of the 83 of 0.2 V or more had the right sign. Within one oxidation state, the 46 changes were off by 14% of their measured mean size, and 100% of the 35 of 0.2 V or more had the right sign. The check of ωB97M-V, whose marks were 0.3 V, 50% and 85%, was passed."], "members": [{"member": "V", "note": "[V(NH₃)(H₂O)₅]³⁺ + e⁻ ⇌ [V(NH₃)(H₂O)₅]²⁺.", "ωB97M-V": -0.01, "PBE0-D3(BJ)": -0.08, "r²SCAN-D4": -0.28}, {"member": "Cr", "note": "[Cr(NH₃)(H₂O)₅]³⁺ + e⁻ ⇌ [Cr(NH₃)(H₂O)₅]²⁺.", "ωB97M-V": -0.49, "PBE0-D3(BJ)": -0.46, "r²SCAN-D4": -0.99}, {"member": "Mn", "note": "[Mn(NH₃)(H₂O)₅]³⁺ + e⁻ ⇌ [Mn(NH₃)(H₂O)₅]²⁺.", "ωB97M-V": 1.46, "PBE0-D3(BJ)": 1.36, "r²SCAN-D4": 0.8}, {"member": "Fe", "note": "[Fe(NH₃)(H₂O)₅]³⁺ + e⁻ ⇌ [Fe(NH₃)(H₂O)₅]²⁺.", "ωB97M-V": 1.04, "PBE0-D3(BJ)": 0.92, "r²SCAN-D4": 0.39}, {"member": "Co", "note": "[Co(NH₃)(H₂O)₅]³⁺ + e⁻ ⇌ [Co(NH₃)(H₂O)₅]²⁺.", "ωB97M-V": 1.64, "PBE0-D3(BJ)": 1.85, "r²SCAN-D4": 0.94}, {"member": "Ni", "note": "[Ni(NH₃)(H₂O)₅]³⁺ + e⁻ ⇌ [Ni(NH₃)(H₂O)₅]²⁺.", "ωB97M-V": 2.57, "PBE0-D3(BJ)": 2.56, "r²SCAN-D4": 1.83}, {"member": "Cu", "note": "[Cu(NH₃)(H₂O)₅]³⁺ + e⁻ ⇌ [Cu(NH₃)(H₂O)₄]²⁺ + H₂O. Its record lists a doubt.", "ωB97M-V": 2.84, "PBE0-D3(BJ)": 2.74, "r²SCAN-D4": 1.9}, {"member": "Ru", "note": "[Ru(NH₃)(H₂O)₅]³⁺ + e⁻ ⇌ [Ru(NH₃)(H₂O)₅]²⁺.", "ωB97M-V": 0.23, "PBE0-D3(BJ)": 0.09, "r²SCAN-D4": -0.25}], "agreement": {"margin": 0.05, "all methods": {"on_each_member's_sign": {"agree": 6, "disagree": 1, "too_close_to_tell": 1}, "on_each_pair's_order": {"agree": 27, "disagree": 0, "too_close_to_tell": 1}}, "PBE0-D3(BJ) against ωB97M-V": {"on_each_member's_sign": {"agree": 7, "disagree": 0, "too_close_to_tell": 1}, "on_each_pair's_order": {"agree": 28, "disagree": 0}, "mean_difference": -0.0375, "mean_absolute_difference_as_percent_of_the_mean_size": 7.6, "mean_absolute_difference_in_changes_between_members_as_percent_of_their_mean_size": 8.6}, "r²SCAN-D4 against ωB97M-V": {"on_each_member's_sign": {"agree": 6, "disagree": 1, "too_close_to_tell": 1}, "on_each_pair's_order": {"agree": 27, "disagree": 0, "too_close_to_tell": 1}, "mean_difference": -0.617, "mean_absolute_difference_as_percent_of_the_mean_size": 48.1, "mean_absolute_difference_in_changes_between_members_as_percent_of_their_mean_size": 16.2}}}, {"quantity": "standard potential against the hydrogen electrode, in V, with no outer waters", "methods_and_checks": ["Single points in def2-TZVPD and SMD water, with any CCSD(T) in a local approximation (DLPNO) and near its basis limit, on B3LYP-D4's structures and vibrations of the lowest forms that a learned potential proposed, at 25 °C. Each species' form was chosen by ωB97M-V, allowing for outer waters, and so needn't be its lowest without them, or in another method. Against 76 potentials that were measured, or follow from measured constants, ωB97M-V's values with no outer waters were 0.47 V off on average (83% of their mean size), with a mean error of +0.43. The other methods' average misses were: PBE0-D3(BJ) 0.36, r²SCAN-D4 0.27, LC-ωPBE-D3(BJ) 0.44, CCSD(T) 0.29 (on 12). Between like-charged cases that differ only in the ion or the ligand, the 104 changes were off by 29% of their measured mean size, and 99% of the 83 of 0.2 V or more had the right sign. Within one oxidation state, the 46 changes were off by 18% of their measured mean size, and 100% of the 35 of 0.2 V or more had the right sign. The check of ωB97M-V, whose marks were 0.3 V, 50% and 85%, was missed."], "members": [{"member": "V", "note": "[V(NH₃)(H₂O)₅]³⁺ + e⁻ ⇌ [V(NH₃)(H₂O)₅]²⁺.", "ωB97M-V": 0.66, "PBE0-D3(BJ)": 0.47, "r²SCAN-D4": 0.3, "LC-ωPBE-D3(BJ)": 0.57}, {"member": "Cr", "note": "[Cr(NH₃)(H₂O)₅]³⁺ + e⁻ ⇌ [Cr(NH₃)(H₂O)₅]²⁺.", "ωB97M-V": 0.41, "PBE0-D3(BJ)": 0.23, "r²SCAN-D4": -0.24, "LC-ωPBE-D3(BJ)": 0.3}, {"member": "Mn", "note": "[Mn(NH₃)(H₂O)₅]³⁺ + H₂O + e⁻ ⇌ [Mn(NH₃)(H₂O)₆]²⁺.", "ωB97M-V": 1.97, "PBE0-D3(BJ)": 1.7, "r²SCAN-D4": 1.28, "LC-ωPBE-D3(BJ)": 1.71}, {"member": "Fe", "note": "[Fe(NH₃)(H₂O)₅]³⁺ + e⁻ ⇌ [Fe(NH₃)(H₂O)₅]²⁺.", "ωB97M-V": 1.81, "PBE0-D3(BJ)": 1.51, "r²SCAN-D4": 1.06, "LC-ωPBE-D3(BJ)": 1.77}, {"member": "Co", "note": "[Co(NH₃)(H₂O)₅]³⁺ + e⁻ ⇌ [Co(NH₃)(H₂O)₅]²⁺.", "ωB97M-V": 2.48, "PBE0-D3(BJ)": 2.5, "r²SCAN-D4": 1.66, "LC-ωPBE-D3(BJ)": 2.3}, {"member": "Ni", "note": "[Ni(NH₃)(H₂O)₅]³⁺ + e⁻ ⇌ [Ni(NH₃)(H₂O)₅]²⁺.", "ωB97M-V": 3.41, "PBE0-D3(BJ)": 3.17, "r²SCAN-D4": 2.53, "LC-ωPBE-D3(BJ)": 3.15}, {"member": "Cu", "note": "[Cu(NH₃)(H₂O)₅]³⁺ + e⁻ ⇌ [Cu(NH₃)(H₂O)₄]²⁺ + H₂O. Its record lists a doubt.", "ωB97M-V": 3.52, "PBE0-D3(BJ)": 3.2, "r²SCAN-D4": 2.47, "LC-ωPBE-D3(BJ)": 3.39}, {"member": "Ru", "note": "[Ru(NH₃)(H₂O)₅]³⁺ + e⁻ ⇌ [Ru(NH₃)(H₂O)₅]²⁺.", "ωB97M-V": 0.99, "PBE0-D3(BJ)": 0.64, "r²SCAN-D4": 0.36, "LC-ωPBE-D3(BJ)": 0.65}], "agreement": {"margin": 0.05, "all methods": {"on_each_member's_sign": {"agree": 7, "disagree": 1}, "on_each_pair's_order": {"agree": 26, "disagree": 2}}, "PBE0-D3(BJ) against ωB97M-V": {"on_each_member's_sign": {"agree": 8, "disagree": 0}, "on_each_pair's_order": {"agree": 27, "disagree": 0, "too_close_to_tell": 1}, "mean_difference": -0.229, "mean_absolute_difference_as_percent_of_the_mean_size": 12.3, "mean_absolute_difference_in_changes_between_members_as_percent_of_their_mean_size": 9.1}, "r²SCAN-D4 against ωB97M-V": {"on_each_member's_sign": {"agree": 7, "disagree": 1}, "on_each_pair's_order": {"agree": 27, "disagree": 1}, "mean_difference": -0.729, "mean_absolute_difference_as_percent_of_the_mean_size": 38.2, "mean_absolute_difference_in_changes_between_members_as_percent_of_their_mean_size": 16.6}, "LC-ωPBE-D3(BJ) against ωB97M-V": {"on_each_member's_sign": {"agree": 8, "disagree": 0}, "on_each_pair's_order": {"agree": 27, "disagree": 1}, "mean_difference": -0.176, "mean_absolute_difference_as_percent_of_the_mean_size": 9.2, "mean_absolute_difference_in_changes_between_members_as_percent_of_their_mean_size": 8.6}}}]}